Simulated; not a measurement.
{"formula": "PdAu3In2", "space_group": "C2/m", "property": "relaxed structure and formation energy", "method": {"name": "r²SCAN", "program": "dft", "known_error": "On alloys and other crystals with few anions or none in our tests, it missed measured formation enthalpies by 0.05 eV per atom and volumes by 1.5% on average. Its competing phases and elements may have used any of our builds. Put on one zero, their energies agreed within 0.13 meV per atom in nine of ten, but about one magnetic run in fifty ended in another state."}, "notes": ["The values with spin–orbit coupling rest on a further run, with no atom moved. All the others leave it out.", "The hull is built from a list of measured and predicted phases of these elements, in the same method. Most of those were relaxed by a learned potential and then loosely by DFT, which in a few left the potential's cell as it was.", "In our tests the cohesive energies of 22 transition metals missed by 0.4 eV per atom on average, and a compound carries its elements' errors in proportion.", "The states at the Fermi level are averaged over about 0.1 eV.", "A label such as Au1 counts that element's sites, in the structure's order.", "The formation energy is relative to fcc Pd (ferromagnetic in r²SCAN, unlike the real metal; the moments lower that metal by about 10 meV per Pd atom), fcc Au and tetragonal In.", "Our list of phases has no other structure of this formula, so none was compared."], "values": {"formation_energy_eV_per_atom": -0.225, "energy_above_hull_meV_per_atom": 76, "cohesive_energy_eV_per_atom": 3.42, "band_gap_eV": 0.0, "states_at_fermi_level_per_eV_per_atom": 0.28, "unenhanced_sommerfeld_coefficient_mJ_per_K2_per_mol_of_atoms": 0.66, "density_g_per_cm3": 13.61, "volume_Å3_per_atom": 18.85, "magnetic_order": "none", "formation_energy_with_spin_orbit_eV_per_atom": -0.221, "band_gap_with_spin_orbit_eV": 0.0, "states_at_fermi_level_with_spin_orbit_per_eV_per_atom": 0.29, "dimensions_of_bonding": 3, "is_polar": false, "nearest_neighbours_Å": {"Pd–In": 2.77, "Au–In": 2.79, "Au–Au": 2.84}, "neighbours": {"Pd": "7 In (3 at 2.77, 2 at 2.81 and 2 at 2.83 Å), 1 Pd at 2.87 Å and 2 Au at 3.37 Å", "Au1": "8 Au at 2.84 to 3.20 Å and 2 In at 2.89 Å", "Au2": "2 In at 2.79 and 2.87 Å, 7 Au at 2.84 to 3.09 Å and 2 Pd at 3.37 Å", "Au3": "3 In (2 at 2.82 and 1 at 2.94 Å) and 7 Au at 2.88 to 3.17 Å", "In1": "3 Pd at 2.77 Å, 3 Au (1 at 2.79 and 2 at 2.82 Å) and 4 In (2 at 3.11 and 2 at 3.33 Å)", "In2": "4 Pd (2 at 2.81 and 2 at 2.83 Å), 4 Au (1 at 2.87, 2 at 2.89 and 1 at 2.94 Å) and 3 In (1 at 3.22 and 2 at 3.33 Å)"}, "lowest_mixture_of_other_formulas": [{"formula": "AuIn", "space_group": "Cmcm", "share_of_atoms": 0.417, "formation_energy_eV_per_atom": -0.28, "structure_is_from": "our own calculations"}, {"formula": "PdAu3In", "space_group": "Cmcm", "share_of_atoms": 0.417, "formation_energy_eV_per_atom": -0.251, "structure_is_from": "Alexandria"}, {"formula": "Pd2AuIn", "space_group": "P4/mmm", "share_of_atoms": 0.167, "formation_energy_eV_per_atom": -0.478, "structure_is_from": "OQMD"}], "energy_above_that_mixture_meV_per_atom": 76}, "structure": {"cell": {"a": 13.43, "b": 3.632, "c": 10.074, "beta": 112.97}, "sites": [["Pd", "4i", 0.1161, 0, 0.0597], ["Au", "4i", 0.069, 0, 0.4013], ["Au", "4i", 0.281, 0, 0.6344], ["Au", "4i", 0.39, 0, 0.3615], ["In", "4i", 0.2146, 0, 0.8642], ["In", "4i", 0.4991, 0, 0.1594]], "relaxed_in": "r²SCAN", "before_relaxation": {"source": "a calculated one from the Alexandria database", "space_group": "C2/m", "cell": {"a": 13.619, "b": 3.631, "c": 10.295, "beta": 114.3}, "sites": [["Pd", "4i", 0.1181, 0, 0.0645], ["Au", "4i", 0.0694, 0, 0.3987], ["Au", "4i", 0.2802, 0, 0.6362], ["Au", "4i", 0.3913, 0, 0.3644], ["In", "4i", 0.2113, 0, 0.864], ["In", "4i", 0.4978, 0, 0.157]]}}, "notes_on_the_results": {"notes": ["DFT reaches this structure both by itself and after a learned potential has taken the relaxation's first steps. No distortion of lower symmetry was looked for, except any that an order of spins or orbitals brings, so the crystal may be unstable against one.", "No lower state came from starting with parallel or opposed spins.", "Its electrons could fill whole bands, but these overlap the next by at least 1.88 eV."]}, "run_times": {"relaxation_and_ground_state": ["The learned potential PET-MAD, first guess at the structure, which DFT may not use (12 atoms): 16 s on 4 vCPUs (AMD EPYC).", "r²SCAN single point, 7 runs (12 atoms): from 12 s (144 k-points, light settings) to 40 s (54 k-points, spin-polarised) on 4 vCPUs, summing to 2.6 min.", "r²SCAN single point, 18 runs: from 5 s (12 atoms, 144 k-points, spin-polarised, light settings) to 55 s (24 atoms, 72 k-points, spin-polarised, light settings) on 16 vCPUs, summing to 5.5 min.", "r²SCAN relaxation, 5 runs (12 atoms): from 8 s (81 k-points, 7 steps) to 33 s (400 k-points, 7 steps) on 16 vCPUs, summing to 1.9 min.", "r²SCAN single point with band energies (12 atoms, 225 k-points, bands at 282 k-points): 26 s on 16 vCPUs (AMD EPYC).", "r²SCAN single point with density of states (12 atoms, 108 k-points, 864-point k-mesh for the density of states): 12 s on 16 vCPUs (AMD EPYC).", "r²SCAN+SOC single point with density of states (12 atoms, 108 k-points, 864-point k-mesh for the density of states): 43 s on 16 vCPUs (AMD EPYC).", "Together these used 2.5 vCPU-hours."]}}